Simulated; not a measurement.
{"formula": "SrCoPoO5", "space_group": "C2/c", "property": "Bader charges", "method": {"name": "r²SCAN+U (U = 2.3 eV on Co), with Bader's analysis of the density", "program": "our DFT code", "known_error": "In our tests on over 100 crystals, our DFT code's and VASP's mean charges of an element differed by 0.01 e in the median, and by about 0.3 e at most, in perchlorates, where our DFT code's match a calculation with all the electrons."}, "notes": ["A Bader charge is not an oxidation state: in a salt it's usually smaller, and in an alloy it also counts how the atoms share the space.", "Our own script averages the atoms' charges, and gives any maximum of the density on a bond between two like atoms of a non-metal or metalloid to those atoms.", "The values leave out spin–orbit coupling.", "The remaining notes are on the crystal's structure and ground state.", "Nearly all the compounds of Po from which the hull is built are copies of like elements' compounds, so a missing competing phase is likelier than usual.", "Without spin–orbit coupling, the gap in r²SCAN+U of a compound of Pb, Bi or Po can be far wider than the real one, as it is in PbTe and Bi₂Te₃.", "r²SCAN+U can choose the wrong magnetic order, or give one to a crystal that really has none."], "caution": "The crystal's structure or ground state is in some doubt; see the notes after the results.", "structure": {"cell": {"a": 7.005, "b": 9.598, "c": 7.721, "beta": 114.16}, "sites": [["Sr", "4e", 0, 0.3362, 0.25], ["Co", "4e", 0, 0.6899, 0.25], ["Po", "4a", 0, 0, 0], ["O", "4e", 0, 0.077, 0.25], ["O", "8f", 0.1025, 0.1975, 0.5979], ["O", "8f", 0.1938, 0.4449, 0.9202]], "relaxed_in": "r²SCAN+U (U = 2.3 eV on Co)", "starting_structure": "a guess, made by putting other elements into another crystal's structure, with its cell estimated from like compounds, by learned potentials and a fit to DFT's volumes"}, "values": {"mean_charges_e": {"Sr": 1.67, "Co": 1.41, "Po": 2.97, "O": -1.21}, "mean_basin_volumes_Å3": {"Sr": 17.5, "Co": 11.5, "Po": 12.1, "O": 15.5}}, "ground_state": {"method": "r²SCAN+U", "program": "our DFT code", "energy_above_hull_meV_per_atom": 73, "magnetic_order": "antiferromagnetic"}, "notes_on_the_results": {"notes": ["The remaining notes are on the crystal's structure and ground state.", "The ground state's band edges weren't searched for again with spin–orbit coupling, so its gap with that may be too wide."]}, "run_times": {"this_property": ["Our DFT code, r²SCAN+U single point with Bader charges (32 atoms, 90 k-points, spin-polarised): 88 s on 16 vCPUs (Intel Xeon)."]}}